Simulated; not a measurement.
{"formula": "BaTiGeO5", "space_group": "C2/c", "property": "relaxed structure and formation energy", "method": {"name": "r²SCAN", "program": "dft", "known_error": "On oxides and halides in our tests, it missed measured formation enthalpies by 0.07 eV per atom and volumes by 1% on average. Its competing phases and elements may have used any of our builds. Put on one zero, their energies agreed within 0.13 meV per atom in nine of ten, but about one magnetic run in fifty ended in another state."}, "notes": ["A learned potential took the relaxation's first steps, and DFT finished it. No distortion of lower symmetry was looked for, except any that an order of spins or orbitals brings, so the crystal may be unstable against one.", "The hull is built from a list of measured and predicted phases of these elements, in the same method. Most of those were relaxed by a learned potential and then loosely by DFT, which in a few left the potential's cell as it was.", "In our tests the cohesive energies of 22 transition metals missed by 0.4 eV per atom on average, and a compound carries its elements' errors in proportion.", "A label such as O1 counts that element's sites, in the structure's order.", "The formation energy is relative to bcc Ba, ω-Ti (lower in r²SCAN than its usual form), diamond Ge and O₂ molecules.", "Our list of phases has no other structure of this formula, so none was compared.", "In a wide-gap oxide of Ti, V, Nb, Ta, Mo or W, the gap in r²SCAN is typically 0 to 15% below the measured edge of absorption, by our tests."], "caution": "Some of these results are doubtful; see the notes after them.", "values": {"formation_energy_eV_per_atom": -2.799, "energy_above_hull_meV_per_atom": 33, "cohesive_energy_eV_per_atom": 5.9, "band_gap_eV": 3.1, "gap_is_direct": false, "least_direct_gap_eV": 3.21, "density_g_per_cm3": 5.15, "volume_Å3_per_atom": 13.62, "magnetic_order": "none", "dimensions_of_bonding": 3, "is_polar": false, "nearest_neighbours_Å": {"Ge–O": 1.76, "Ti–O": 1.88, "Ba–O": 2.62}, "neighbours": {"Ba": "9 O (7 at 2.62 to 2.70 and 2 at 3.39 Å) and 1 Ge at 3.35 Å [2 more O at 3.65 Å]", "Ti": "6 O (2 at 1.88, 2 at 2.01 and 2 at 2.07 Å) [TiO₆ octahedron, angles 86 to 94°]", "Ge": "4 O (2 at 1.76 and 2 at 1.77 Å) [GeO₄ tetrahedron]", "O1": "2 Ti at 1.88 Å (151° apart) and 1 Ba at 2.62 Å", "O2": "1 Ge at 1.76 Å, 1 Ti at 2.01 Å (Ge–O–Ti 129°) and 2 Ba at 2.64 and 2.70 Å", "O3": "1 Ge at 1.77 Å, 1 Ti at 2.07 Å (Ge–O–Ti 149°) and 2 Ba at 2.69 and 3.39 Å"}, "shortest_distances_of_other_pairs_Å": {"Ti–Ge": 3.4, "Ba–Ti": 3.59, "Ti–Ti": 3.65}, "lowest_mixture_of_other_formulas": [{"formula": "BaGe4O9", "space_group": "P321", "share_of_atoms": 0.438, "formation_energy_eV_per_atom": -2.097, "structure_is_from": "the Materials Project"}, {"formula": "BaTiO3", "space_group": "R3m", "share_of_atoms": 0.399, "formation_energy_eV_per_atom": -3.408, "structure_is_from": "the Materials Project"}, {"formula": "Ba4Ti13O30", "space_group": "Cmce", "share_of_atoms": 0.163, "formation_energy_eV_per_atom": -3.389, "structure_is_from": "the Materials Project"}], "energy_above_that_mixture_meV_per_atom": 33}, "structure": {"cell": {"a": 6.971, "b": 9.321, "c": 7.29, "beta": 113.1}, "sites": [["Ba", "4e", 0, 0.3322, 0.25], ["Ti", "4a", 0, 0, 0], ["Ge", "4e", 0, 0.6919, 0.25], ["O", "4e", 0, 0.0511, 0.25], ["O", "8f", 0.0903, 0.1993, 0.6025], ["O", "8f", 0.1985, 0.4225, 0.9094]], "relaxed_in": "r²SCAN", "before_relaxation": {"source": "a calculated one from the Alexandria database", "space_group": "C2/c", "cell": {"a": 7.068, "b": 9.424, "c": 7.387, "beta": 113.42}, "sites": [["Ba", "4e", 0, 0.3314, 0.25], ["Ti", "4a", 0, 0, 0], ["Ge", "4e", 0, 0.6916, 0.25], ["O", "4e", 0, 0.0493, 0.25], ["O", "8f", 0.0891, 0.2002, 0.6015], ["O", "8f", 0.199, 0.424, 0.9074]]}}, "notes_on_the_results": {"notes": ["In a separate calculation of its elastic constants at 0 K, a strain lowered the structure's energy, so it came out mechanically unstable. These values are for it undistorted.", "Through its 9 O, Ba shares edges with 4 Ba, 4 Ti and 3 Ge, and corners with 2 Ti and 2 Ge. Through its 6 O, Ti shares edges with 4 Ba, and corners with 2 Ba, 2 Ti (Ti–O–Ti 151°) and 4 Ge. Through its 4 O, Ge shares edges with 3 Ba, and corners with 2 Ba and 4 Ti.", "No moments survive from a start with parallel spins.", "The band gap is indirect, from a point near k = (0.43, 0.02, −0.18) to Γ. The least direct gap lies at a point near k = (0.27, 0, −0.03). Here k is in the reciprocal axes of the conventional cell."]}, "run_times": {"relaxation_and_ground_state": ["The learned potential PET-MAD, first guess at the structure, which DFT may not use (16 atoms): 10 s on 4 vCPUs (Intel Xeon).", "r²SCAN single point (16 atoms, 45 k-points, spin-polarised): 25 s on 4 vCPUs (AMD EPYC).", "r²SCAN single point (16 atoms, 175 k-points): 9 s on 16 vCPUs (AMD EPYC).", "r²SCAN relaxation (16 atoms, 45 k-points, 4 steps): 7 s on 16 vCPUs (AMD EPYC).", "r²SCAN single point with band energies, 2 runs (16 atoms, 45 k-points): 7 s (bands at 61 k-points) and 9 s (bands at 119 k-points) on 16 vCPUs (AMD EPYC).", "r²SCAN single point with band energies (16 atoms, 45 k-points, bands at 17 k-points): 15 s on 4 vCPUs (AMD EPYC).", "Together these used 12 vCPU-minutes."]}}